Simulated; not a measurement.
{"formula": "C7H7NO4S", "space_group": "P2_1/c", "property": "spin–orbit splittings at the band edges", "method": {"name": "r²SCAN with spin–orbit coupling", "program": "dft", "known_error": "In our tests on 11 semiconductors with no atom heavier than tellurium, r²SCAN's split-off energies were typically 5% under the measured ones (in Carrier and Wei, arXiv:cond-mat/0403409), while its gaps are usually too narrow, and its spin splittings have had only one test against measurement (Sakano et al., arXiv:1205.3005)."}, "notes": ["The bands, and so the gap, were made self-consistent with spin–orbit coupling, with no atom moved.", "The crystal has an inversion, which with time reversal keeps every level twofold, so no band's spins are split.", "Coordinates of k are in the reciprocal axes of the conventional cell.", "The remaining notes are on the crystal's structure and ground state.", "In a crystal of molecules, the gap in r²SCAN+rVV10 was typically 35 to 45% narrower than by G₀W₀ in our tests."], "structure": {"cell": {"a": 6.177, "b": 7.755, "c": 16.218, "beta": 90.74}, "sites": [["C", "4e", 0.0855, 0.1993, 0.3914], ["C", "4e", 0.0944, 0.7456, 0.4527], ["C", "4e", 0.1134, 0.1919, 0.0286], ["C", "4e", 0.1234, 0.6449, 0.0904], ["C", "4e", 0.2065, 0.2179, 0.952], ["C", "4e", 0.2145, 0.6708, 0.0134], ["C", "4e", 0.3535, 0.7106, 0.2352], ["H", "4e", 0.1518, 0.1773, 0.3307], ["H", "4e", 0.1597, 0.7233, 0.3923], ["H", "4e", 0.2069, 0.7257, 0.7563], ["H", "4e", 0.3679, 0.1706, 0.9406], ["H", "4e", 0.3758, 0.6251, 0.0002], ["H", "4e", 0.4544, 0.6984, 0.7019], ["H", "4e", 0.4436, 0.6525, 0.2865], ["O", "4e", 0.1417, 0.0779, 0.7118], ["O", "4e", 0.1448, 0.0557, 0.1547], ["O", "4e", 0.4327, 0.078, 0.0807], ["O", "4e", 0.4732, 0.0266, 0.6301], ["N", "4e", 0.2388, 0.1022, 0.0927], ["S", "4e", 0.2802, 0.5407, 0.1684]], "relaxed_in": "r²SCAN+rVV10", "starting_structure": "a measured one from the Crystallography Open Database"}, "values": {"r²SCAN_gap_without_the_coupling_eV": 3.04, "r²SCAN_gap_with_the_coupling_eV": 3.04, "valence_top_at": "zone-boundary point k = (0.5, 0, 0)", "conduction_bottom_at": "zone-boundary point k = (0.5, 0, 0)", "valence_spin_splitting_meV": 0, "valence_spin_splitting_coefficient_α_eV_Å": 0, "conduction_spin_splitting_meV": 0, "conduction_spin_splitting_coefficient_α_eV_Å": 0}, "ground_state": {"method": "r²SCAN+rVV10", "program": "dft", "energy_above_hull_meV_per_atom": 403, "magnetic_order": "none"}, "notes_on_the_results": {"notes": ["Without the coupling, neither edge is a threefold level that lies clear of the other bands, so no split-off energy is given.", "The remaining notes are on the crystal's structure and ground state.", "Its volume ends 8% smaller than in the measured structure from which it began. The calculation leaves out thermal and zero-point expansion."]}, "run_times": {"this_property": ["r²SCAN single point, 2 runs (80 atoms): 7 s (12 k-points) and 16 s (48 k-points) on 16 vCPUs (Intel Xeon).", "r²SCAN single point with band energies, 4 runs (80 atoms, 12 k-points): from 13 s (bands at 8 k-points) to 43 s (bands at 38 k-points) on 16 vCPUs (Intel Xeon), summing to 1.9 min.", "r²SCAN+SOC single point with band energies (80 atoms, 12 k-points, with a search for the band edges over many further k-points): 35 s on 16 vCPUs (Intel Xeon).", "Together these used 46 vCPU-minutes."]}}